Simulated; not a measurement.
{"formula": "SrAg5Zn2", "space_group": "Immm", "property": "Bader charges", "method": {"name": "r²SCAN, with Bader's analysis of the density", "program": "our DFT code", "known_error": "In our tests on over 100 crystals, our DFT code's and VASP's mean charges of an element differed by 0.01 e in the median, and by about 0.3 e at most, in perchlorates, where our DFT code's match a calculation with all the electrons."}, "notes": ["Sites are numbered by element in the order of the structure's list, and are given only where an element's atoms differ by 0.05 e or more.", "A Bader charge is not an oxidation state: in a salt it's usually smaller, and in an alloy it also counts how the atoms share the space.", "Our own script averages the atoms' charges, and gives any maximum of the density on a bond between two like atoms of a non-metal or metalloid to those atoms.", "Electrons between the atoms, as in an electride, count as an atom's unless the density has a maximum there."], "values": {"mean_charges_e": {"Sr": 1.41, "Ag": -0.29, "Zn": 0.03}, "charges_of_unlike_sites_e": {"Ag1": -0.18, "Ag2": -0.32}, "mean_basin_volumes_Å3": {"Sr": 20.0, "Ag": 21.6, "Zn": 16.5}}, "structure": {"cell": {"a": 4.165, "b": 7.598, "c": 10.175}, "sites": [["Sr", "2a", 0, 0, 0], ["Ag", "2d", 0.5, 0, 0.5], ["Ag", "8l", 0, 0.1882, 0.3536], ["Zn", "4j", 0.5, 0, 0.2467]], "relaxed_in": "r²SCAN", "starting_structure": "a calculated one from the Alexandria database"}, "ground_state": {"method": "r²SCAN", "program": "our DFT code", "energy_above_hull_meV_per_atom": 74, "magnetic_order": "none"}, "run_times": {"this_property": ["Our DFT code, r²SCAN single point with Bader charges (8 atoms, 540 k-points): 41 s on 4 vCPUs (Intel Xeon)."]}}